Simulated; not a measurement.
{"formula": "Ba2CuAg3Sb4", "space_group": "P-4m2", "property": "electric field gradients and quadrupole couplings", "method": {"name": "r²SCAN+rVV10", "program": "dft", "known_error": "In our tests on 74 crystals, 83 quadrupole couplings of various elements lay typically 10% from the measured ones, and within 25% four times in five, though small ones can be far off."}, "notes": ["The gradients are for atoms at rest. Vzz is the tensor's principal value of largest size. A coupling is the size of eQVzz/h, for the isotope's tabulated quadrupole moment Q (Stone, IAEA, INDC(NDS)-0833, 2021). A site's number counts its element's sites in the structure's order.", "Spin–orbit coupling is left out, which can move the gradients at and beside Sb. In our tests it moved some heavy elements' by next to nothing, and Bi's in Bi₂Se₃ by over half."], "caution": "Some of these results are doubtful; see the notes after them.", "values": {"sites": {"Ba": {"Vzz_1e21_V_per_m2": 2.56, "asymmetry": 0.04, "isotope": "137Ba", "quadrupole_coupling_size_MHz": 14.6, "highest_NQR_line_MHz": 7.31}, "Cu": {"Vzz_1e21_V_per_m2": 0.16, "asymmetry": 0.0, "Vzz_axis": "along c", "isotope": "63Cu", "quadrupole_coupling_size_MHz": 0.852, "highest_NQR_line_MHz": 0.426}, "Ag1": {"Vzz_1e21_V_per_m2": -0.41, "asymmetry": 0.0}, "Ag2": {"Vzz_1e21_V_per_m2": -5.52, "asymmetry": 0.03}, "Sb1": {"Vzz_1e21_V_per_m2": -29.4, "asymmetry": 0.0, "isotope": "121Sb", "quadrupole_coupling_size_MHz": 386, "highest_NQR_line_MHz": 116}, "Sb2": {"Vzz_1e21_V_per_m2": -29.0, "asymmetry": 0.0, "isotope": "121Sb", "quadrupole_coupling_size_MHz": 381, "highest_NQR_line_MHz": 114}, "Sb3": {"Vzz_1e21_V_per_m2": 3.17, "asymmetry": 0.42, "isotope": "121Sb", "quadrupole_coupling_size_MHz": 41.6, "highest_NQR_line_MHz": 12.1}}}, "structure": {"cell": {"a": 4.771, "c": 11.436}, "sites": [["Ba", "2g", 0, 0.5, 0.2379], ["Cu", "1a", 0, 0, 0], ["Ag", "1b", 0.5, 0.5, 0], ["Ag", "2g", 0, 0.5, 0.6381], ["Sb", "1c", 0.5, 0.5, 0.5], ["Sb", "1d", 0, 0, 0.5], ["Sb", "2g", 0, 0.5, 0.8766]], "relaxed_in": "r²SCAN+rVV10", "starting_structure": "a calculated one from the Alexandria database"}, "ground_state": {"method": "r²SCAN+rVV10", "program": "dft", "energy_above_hull_meV_per_atom": 40, "magnetic_order": "none"}, "notes_on_the_results": {"notes": ["At Cu, a coarser mesh of k-points changes the gradient by 13%.", "By Löwdin's projections, Cu's d orbitals hold 9.80 electrons, and dxy + dx²−y² − (dxz + dyz)/2 − dz² is +0.01, with z along the axis of Vzz. These counts move charge from anions to cations, so they compare only between sites with like neighbours, and to about 0.03 electron. A positive imbalance makes Vzz more positive, but uneven p orbitals, which aren't counted, often outweigh it.", "At Ba, Ag1, Ag2, Sb1, Sb2 and Sb3, a coarser mesh of k-points may change the gradient by up to a quarter, or by 0.04 × 10²¹ V/m² where it is small."]}, "run_times": {"this_property": ["r²SCAN+rVV10 single point with electric field gradients, 2 runs (10 atoms): 22 s (726 k-points) and 38 s (1,440 k-points) on 16 vCPUs (AMD EPYC).", "r²SCAN+rVV10 single point (10 atoms, 384 k-points): 66 s on 4 vCPUs (AMD EPYC).", "Together these used 20 vCPU-minutes."]}}